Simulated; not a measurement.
{"formula": "MgV1.25Al0.75O4", "space_group": "I4_1/a", "property": "random alloy", "of": {"alloy": "Mg(V1-xAlx)2O4", "x": 0.375}, "method": {"name": "r²SCAN+U (U = 1 eV on V) on a special quasirandom cell of 56 atoms, at 0 K and without the entropy of mixing; the gap is HSE06's without spin–orbit coupling, from that cell's highest filled level to its lowest empty one", "program": "The DFT code, and icet 4.0 for the arrangement", "known_error": "In our tests on seven magnetic oxides of Ti or V, HSE06's gap was 0.9 to 2.2 eV wider than the measured one."}, "notes": ["The gap is that of one small arrangement, whose outermost levels may lie on a few atoms, so it can differ in a larger cell.", "r²SCAN+U can choose the wrong magnetic order for an end member, or give one to a crystal that really has none.", "The distances are means over each shared site's 6 nearest atoms.", "The formation energy is relative to hcp Mg, fcc Al, V's fitted energy and O₂'s fitted energy."], "values": {"band_gap_eV": 2.85, "mixing_energy_meV_per_atom": 12.5, "interaction_parameter_eV_per_shared_site": 0.187, "formation_energy_eV_per_atom": -2.927, "net_spin_moment_μB_per_atom": 0.0, "mean_sizes_of_spin_moments_in_atomic_spheres_μB": {"V": 1.5}, "density_g_per_cm3": 3.99, "volume_Å3_per_atom": 10.24, "volume_above_vegards_law_percent": 0.3, "mean_nearest_neighbour_distances_Å": {"V–O": 2.02, "Al–O": 1.93}}, "structure": {"origin_choice": 2, "cell": {"a": 5.87, "c": 8.321}, "sites": [["Mg", "4a", 0, 0.25, 0.125], [{"V": 0.625, "Al": 0.375}, "8d", 0, 0, 0.5], ["O", "16f", 0.0026, 0.023, 0.7384]], "relaxed_in": "r²SCAN+U", "starting_structure": "one between the relaxed MgV2O4 and MgAl2O4, both begun in the structure of MgV2O4, which is a measured one from the Crystallography Open Database"}, "ground_state": {"method": "r²SCAN+U", "program": "dft", "energy_above_hull_meV_per_atom": 13}, "notes_on_the_results": {"notes": ["The cell's spins were started in the antiferromagnetic order that was found for MgV2O4, with its ions' orbitals filled as in the end members. No other start was tried, so a lower state may exist, and a real alloy's spins may be disordered. The mixing energy is taken from each end member's own lowest state, which for MgAl2O4 has no moments.", "The search for the arrangement kept half of the Al atoms on the sites of each direction of spin, as a random alloy has them on average. The cell is partly ordered, since its pairs' correlations miss a random alloy's by up to 0.31, so its mixing energy may differ from a random alloy's.", "The structure is the supercell's average, in MgV2O4's symmetry, and the atoms lie up to 0.14 Å from its sites. A learned potential took the relaxation's first steps, and DFT finished it."]}, "run_times": {"this_property": ["r²SCAN+U single point (14 atoms, 4×4×4 k-mesh, spin-polarised): 11 s on 4 vCPUs (AMD EPYC).", "r²SCAN+U search for the lowest filling of the orbitals, 3 runs (spin-polarised, light settings): from 22 s (28 atoms, 8 k-points) to 4.5 min (14 atoms, 16 k-points) on 4 vCPUs (AMD EPYC), summing to 6.6 min.", "r²SCAN+U single point, 14 runs: from 6 s (14 atoms, 4×4×4 k-mesh, light settings) to 37 s (14 atoms, 4×4×4 k-mesh, spin-polarised) on 4 vCPUs (AMD EPYC), summing to 4.5 min.", "r²SCAN+U single point, 3 runs (spin-polarised): from 10 s (28 atoms, 32 k-points, light settings) to 7.0 min (56 atoms, 96 k-points) on 16 vCPUs, summing to 7.4 min.", "r²SCAN+U relaxation (14 atoms, 4×4×4 k-mesh, spin-polarised, 7 steps): 19 s on 4 vCPUs (AMD EPYC).", "r²SCAN+U relaxation, 6 runs (spin-polarised): from 8 s (14 atoms, 288 k-points, 2 steps) to 2.6 min (56 atoms, 3×3×3 k-mesh, 4 steps) on 16 vCPUs, summing to 4.0 min.", "r²SCAN+U single point with band energies, 4 runs (spin-polarised): from 22 s (28 atoms, 144 k-points, bands at 53 k-points) to 19 min (56 atoms, 96 k-points, bands at 97 k-points) on 16 vCPUs, summing to 34 min.", "The learned potential PET-MAD, first guess at the structure, which DFT may not use (28 atoms): 15 s on 4 vCPUs (AMD EPYC).", "r²SCAN single point, 4 runs: from 9 s (14 atoms, 7×7×7 k-mesh) to 24 s (28 atoms, 36 k-points, spin-polarised) on 4 vCPUs (Intel Xeon), summing to 75 s.", "r²SCAN relaxation, 2 runs (28 atoms, 36 k-points, 6 steps): 8 to 11 s each on 16 vCPUs (Intel Xeon).", "r²SCAN relaxation (28 atoms, 36 k-points, 2 steps): 15 s on 4 vCPUs (Intel Xeon).", "r²SCAN single point with band energies, 2 runs (14 atoms, 7×7×7 k-mesh): 8 s (bands at 9 k-points) and 10 s (bands at 33 k-points) on 4 vCPUs (Intel Xeon).", "The learned potential PET-OMat, relaxations of the shaken end members, with the choice of their supercell (56 atoms): 29 s on 4 vCPUs (AMD EPYC).", "icet and the learned potential PET-OMat, search for a special quasirandom structure, and its relaxation to start DFT from, 2 runs (56 atoms): 29 to 57 s each on 4 vCPUs (AMD EPYC).", "r²SCAN+U relaxation, unconverged (56 atoms, 3×3×3 k-mesh, spin-polarised, 6 steps): 9.9 min on 16 vCPUs (Intel Xeon).", "HSE06 single point with band energies (56 atoms, 18 k-points, bands at 2 k-points, spin-polarised): 6.2 min on 32 vCPUs (Intel Xeon).", "Together these used 19 vCPU-hours.", "Its runs, timed or not, include those on its pure end members."]}}